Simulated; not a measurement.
{"formula": "AgNi2AsO6", "space_group": "R3", "property": "magnetic ground state among collinear orders", "method": {"name": "r²SCAN+U (U = 2.4 eV on Ni)", "program": "dft", "known_error": "On oxides and halides with a U in our tests, it told rightly whether a magnet has a net moment or is an antiferromagnet in 158 of 184, missed measured ordered moments by 0.3 μB on average, and gave an order to 10 of 11 that really have none. Its competing phases and elements may have used any of our builds. Put on one zero, their energies agreed within 0.13 meV per atom in nine of ten, but about one magnetic run in fifty ended in another state."}, "notes": ["The moments are spins alone, and a site's is that within a sphere whose radius is about 0.4 of its atom's shortest bond.", "A label such as Ni1 counts that element's sites, in the structure's order."], "caution": "Some of these results are doubtful; see the notes after them.", "structure": {"cell": {"a": 5.074, "c": 13.908}, "sites": [["Ag", "3a", 0, 0, 0], ["Ni", "3a", 0, 0, 0.2007], ["Ni", "3a", 0, 0, 0.7111], ["As", "3a", 0, 0, 0.5095], ["O", "9b", 0.0278, 0.346, 0.1141], ["O", "9b", 0.0615, 0.687, 0.2658]], "relaxed_in": "r²SCAN+U (U = 2.4 eV on Ni)", "starting_structure": "a calculated one from the Alexandria database"}, "values": {"magnetic_order": "antiferromagnetic", "kind_of_order_is_decided_in_this_method": true, "net_moment_μB_per_formula_unit": 0.0, "site_moments_μB": {"Ag": [0.6, -0.6], "Ni1": [1.56, -1.56], "Ni2": [1.68, -1.68], "O1": [0.15, -0.15], "O2": [0.23, -0.23]}, "list_of_orders": [{"order": "the ground state's order (spins opposed in none of the Ag–Ni1 pairs at 2.81 Å, none of the Ag–Ni2 pairs at 3.01 Å, all of the Ag–Ni1 pairs at 3.45 Å and all of the Ni1–Ni2 pairs at 3.83 Å)", "energy_meV_per_magnetic_atom": -45}, {"order": "spins opposed in all of the Ag–Ni1 pairs at 2.81 Å, none of the Ag–Ni2 pairs at 3.01 Å, all of the Ag–Ni1 pairs at 3.45 Å and all of the Ni1–Ni2 pairs at 3.83 Å", "energy_meV_per_magnetic_atom": -42}, {"order": "spins opposed in none of the Ag–Ni1 pairs at 2.81 Å, 1/3 of the Ag–Ni2 pairs at 3.01 Å, 1/3 of the Ag–Ni1 pairs at 3.45 Å and 2/3 of the Ni1–Ni2 pairs at 3.83 Å", "energy_meV_per_magnetic_atom": -40}, {"order": "Ag opposed to Ni (spins opposed in all of the Ag–Ni1 pairs at 2.81 Å, all of the Ag–Ni2 pairs at 3.01 Å, all of the Ag–Ni1 pairs at 3.45 Å and none of the Ni1–Ni2 pairs at 3.83 Å)", "energy_meV_per_magnetic_atom": -19.4}, {"order": "parallel spins", "energy_meV_per_magnetic_atom": 0}]}, "ground_state": {"method": "r²SCAN+U", "program": "dft", "energy_above_hull_meV_per_atom": 107}, "notes_on_the_results": {"notes": ["By their coarse meshes of k-points, the list's energies can be several meV off.", "Spins are parallel out to 2.99 Å, and opposed in all of the Ag–Ni1 pairs at 3.46 Å and in none of the Ni1–Ni2 pairs at 3.65 Å.", "This is the lowest state found from 17 collinear starts. The list's distances and energies, per Ag or Ni atom, are from rougher runs with fewer k-points, on the structure relaxed from parallel spins. With the two compared states relaxed and with the full k-points, this state lies 48 meV per Ag or Ni atom below parallel spins. The list leaves out further states, from −31 up. In the list, the state at −19.4 is a metal.", "The electrons with a U may settle in several states, and this is the lowest that a search found in this cell.", "The crystal has moments on Ag, which has no U, and in our tests on such compounds the gap in r²SCAN+U was typically a third of HSE06's."]}}